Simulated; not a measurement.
{"formula": "Ag2Au8In3", "space_group": "C2/m", "property": "orbital make-up of the electronic states", "method": {"name": "r²SCAN, with Löwdin's projections of the states", "program": "our DFT code", "known_error": "In our tests on 61 crystals, our DFT code and VASP agreed within 0.05 eV on a centre and 1 point on a share nine times in ten, but another choice of orbitals often changes a share by 10 to 60% of itself, and typically moves a centre by 0.1 eV, or by 0.3 for an early metal's d and 0.7 for a metal's p."}, "notes": ["Our DFT code projects the states on free atoms' orbitals, made orthogonal by Löwdin's method, and our own script averages over energy, so counts and shares are approximate.", "A shell's centre is the mean energy of the middle 80% of its filled states, over all its element's atoms, and its marks are the means around their 10% and 90% points. Its count includes its share of the bonds, so a formally empty shell has one too.", "Energies are from the Fermi level, and states are counted down to −12 eV, or −17 for In 5s and In 5p. A shell may have gaps between its marks, so its centre is a mean and needn't be a level. Weight in a distant band can pull a mark far out, and the centre too.", "Densities of states are of both spins, and are converged to about 5%, except beside narrow peaks and in dips. Those at the Fermi level are averaged over about 0.1 eV, so beside a steep edge they take in its tail.", "The rest of the states lies in shells that aren't named, such as most elements' outer s, or in no orbital, as between the atoms. Most metals' empty p shells aren't projected on, so their neighbours' counts and shares take in part of that weight.", "These states are calculated without spin–orbit coupling, which would split Au 5d and In 5p."], "values": {"filled_shells": {"Ag 4d": {"electrons_per_atom": 9.8, "centre_eV": -4.79, "lower_mark_eV": -6.3, "upper_mark_eV": -3.2}, "Au 5d": {"electrons_per_atom": 9.7, "centre_eV": -4.49, "lower_mark_eV": -6.2, "upper_mark_eV": -2.9}, "In 5s": {"electrons_per_atom": 1.4, "centre_eV": -5.72, "lower_mark_eV": -8.8, "upper_mark_eV": -0.8}, "In 5p": {"electrons_per_atom": 2.3, "centre_eV": -3.99, "lower_mark_eV": -7.4, "upper_mark_eV": -0.6}}, "states_at_the_fermi_level_per_eV_per_atom": 0.33, "mean_states_per_eV_per_atom_in_ranges_from_the_fermi_level": {"−1.5 to 0 eV": 0.31, "−0.3 to 0 eV": 0.29, "0 to 0.3 eV": 0.3, "0 to 1.5 eV": 0.28}, "shares_at_the_fermi_level_percent": {"In 5p": 29, "Au 5d": 16, "In 5s": 12, "Ag 4d": 3, "the rest": 39}, "states_at_the_fermi_level_per_eV_per_atom_of_its_element": {"Ag 4d": 0.067, "Au 5d": 0.088, "In 5s": 0.17, "In 5p": 0.42}}, "structure": {"cell": {"a": 10.5, "b": 9.681, "c": 5.261, "beta": 111.37}, "sites": [["Ag", "4i", 0.2893, 0, 0.1209], ["Au", "4i", 0.1448, 0, 0.5537], ["Au", "4i", 0.427, 0, 0.7031], ["Au", "8j", 0.1675, 0.2524, 0.1636], ["In", "2a", 0, 0, 0], ["In", "4h", 0, 0.2555, 0.5]], "relaxed_in": "r²SCAN", "starting_structure": "a calculated one from the Alexandria database"}, "ground_state": {"method": "r²SCAN", "program": "our DFT code", "energy_above_hull_meV_per_atom": 74, "magnetic_order": "none"}, "notes_on_the_results": {"notes": ["Within 1.5 eV of the Fermi level the density of states, per eV and atom and averaged over about 0.1 eV, is highest (0.34) at the lower end of that range. Within 1.5 eV of the Fermi level it is lowest (0.25) at +0.70 eV."]}, "run_times": {"this_property": ["Our DFT code, r²SCAN single point with density of states (13 atoms, 175 k-points, 1,400-point k-mesh for the density of states): 94 s on 16 vCPUs (Intel Xeon)."]}}